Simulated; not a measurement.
{"formula": "BaCuP", "space_group": "P6_3/mmc", "property": "electron–phonon coupling and superconductivity", "method": {"name": "An attempt at harmonic phonons and their coupling to the electrons by linear response in r²SCAN, without spin–orbit coupling, and then at the isotropic Eliashberg equations, with an assumed μ* of 0.13, the conventional value (arXiv:cond-mat/9604124), which we take at the phonons' root mean square energy", "program": "dft"}, "notes": ["The DFT code relaxed the crystal again in r²SCAN, where its volume is the same. Linear response gave its harmonic phonons and their coupling to the electrons, on a mesh that stands for a supercell 13 Å wide. The electrons' smearing of 0.4 eV, with which the phonons were calculated, can hide a weak charge-density wave. For the sums over the Fermi surface, the phonons and their coupling were interpolated onto a much denser mesh.", "With an eighth of the points on the mesh for the Fermi surface, λ comes out within 1%. The full mesh's density of states is within 3% of the converged one. The phonons' own mesh wasn't refined. At q = (0.5, 0, 0) and q = (0.5, 0, 0.5) in the reciprocal axes of the cell that is given, where a distortion would double the primitive cell, the phonons are merely interpolated, so an instability there could be missed."], "caution": "Some of these results are doubtful; see the notes after them.", "values": {"electron_phonon_coupling_lambda": null, "superconducting_temperature_K": null}, "structure": {"cell": {"a": 4.189, "c": 9.21}, "sites": [["Ba", "2a", 0, 0, 0], ["Cu", "2c", "1/3", "2/3", 0.25], ["P", "2d", "1/3", "2/3", 0.75]], "relaxed_in": "r²SCAN", "starting_structure": "a calculated one from the Materials Project"}, "ground_state": {"method": "r²SCAN", "program": "dft", "energy_above_hull_meV_per_atom": 0, "magnetic_order": "none"}, "notes_on_the_results": {"notes": ["No value is given. It is a semimetal or a poor metal, with a plasma energy of 1.4 eV in r²SCAN, whose few carriers depend too much on the functional and the mesh.", "The run's numbers follow all the same. They may be far off.", "Coupling: λ = 0.12, with 0.10 states per eV per atom at r²SCAN's Fermi level. The phonons that couple have a logarithmic mean of 15.8 meV and a root mean square of 20.0 meV, so λ⟨ω²⟩ = 49 meV². That product goes inversely as the mass of the atoms that move, so it weighs light atoms most, and compares the strength of scattering only between crystals of like masses. The highest phonon is 36.2 meV.", "Phonons under 20.4 meV give half of λ. By wavevector, the 8% of the zone that couples most strongly gives half. The three lowest of the 18 branches give 16%. By the atoms that move, Ba gives 0.04, Cu gives 0.02 and P gives 0.06.", "Transition: the isotropic Eliashberg equations give none down to 0.1 K with an assumed repulsion of μ* = 0.13, or even 0.10.", "The coupling makes the electrons 1 + λ = 1.12 times as heavy, and with that their heat capacity over the temperature is γ = 0.83 mJ/(mol K²) per formula unit. The bands alone give a plasma energy of E = 1.4 eV and a Fermi speed of v = 0.40 × 10⁶ m/s, in the mean over directions. With no isotropic transition, no gap, penetration depth or coherence length is given.", "The remaining notes are on the crystal's structure and ground state.", "Learned potentials relaxed some other structures of this formula and put them higher, and DFT didn't calculate them, so one may still be lower."], "on_the_method": {"known_error": "In our tests on 39 superconductors it gave 0.3 to 5.5 times the measured transition temperature, and typically 1.3 times, on 20 its λ was typically 1.5 times the value inferred from experiment, and a few metals that hardly superconduct, or don't, got transitions of up to 12 K. Those runs had passed the checks that this one failed."}}, "run_times": {"this_property": ["r²SCAN single point, 2 runs (6 atoms): 7 s (108 k-points) and 11 s (864 k-points) on 4 vCPUs (AMD EPYC).", "r²SCAN relaxation (6 atoms, 324 k-points, 2 steps): 9 s on 4 vCPUs (AMD EPYC).", "r²SCAN DFPT electron–phonon coupling with its ground state, Boltzmann resistivity and Eliashberg equations (6 atoms, 486 k-points, 18-point q-mesh, 9,216-point fine k- and q-mesh): 12 min on 60 vCPUs (Intel Xeon).", "Together these used 12 vCPU-hours."]}}